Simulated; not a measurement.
{"formula": "Y3Pd7Si4", "space_group": "C2/m", "property": "Bader charges", "method": {"name": "r²SCAN, with Bader's analysis of the density", "program": "our DFT code", "known_error": "In our tests on over 100 crystals, our DFT code's and VASP's mean charges of an element differed by 0.01 e in the median, and by about 0.3 e at most, in perchlorates, where our DFT code's match a calculation with all the electrons."}, "notes": ["Sites are numbered by element in the order of the structure's list, and are given only where an element's atoms differ by 0.05 e or more.", "A Bader charge is not an oxidation state: in a salt it's usually smaller, and in an alloy it also counts how the atoms share the space.", "Our own script averages the atoms' charges, and gives any maximum of the density on a bond between two like atoms of a non-metal or metalloid to those atoms.", "Electrons between the atoms, as in an electride, count as an atom's unless the density has a maximum there."], "values": {"mean_charges_e": {"Y": 1.77, "Pd": -0.78, "Si": 0.04}, "charges_of_unlike_sites_e": {"Pd1": -0.78, "Pd2": -0.8, "Pd3": -0.81, "Pd4": -0.74, "Si1": 0.07, "Si2": 0.01}, "mean_basin_volumes_Å3": {"Y": 14.4, "Pd": 19.2, "Si": 15.2}}, "structure": {"cell": {"a": 15.496, "b": 4.016, "c": 9.391, "beta": 125.39}, "sites": [["Y", "2a", 0, 0, 0], ["Y", "4i", 0.3253, 0, 0.3275], ["Pd", "2c", 0, 0, 0.5], ["Pd", "4i", 0.1702, 0, 0.4215], ["Pd", "4i", 0.3059, 0, 0.9639], ["Pd", "4i", 0.4918, 0, 0.7254], ["Si", "4i", 0.1098, 0, 0.8266], ["Si", "4i", 0.3343, 0, 0.7285]], "relaxed_in": "r²SCAN", "starting_structure": "a calculated one from the Alexandria database"}, "ground_state": {"method": "r²SCAN", "program": "our DFT code", "energy_above_hull_meV_per_atom": 21, "magnetic_order": "none"}, "run_times": {"this_property": ["Our DFT code, r²SCAN single point with Bader charges (14 atoms, 384 k-points): 21 s on 16 vCPUs (AMD EPYC)."]}}